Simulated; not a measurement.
{"step": "cyclo[C(CC)CCH(O)CHCHCH]* + O* → cyclo[C(CC)CCH(O)CCHCH]* + OH*", "face": "Mo(111)", "about": "Part of a network of reactions for the thermal atomic layer deposition of Mo on itself. The slab was cut from the crystal at rev-vdW-DF2's lattice (a = 3.149 Å), and is 9.7 Å thick, with its lowest 50% of atoms held. In rev-vdW-DF2 its surface energy is 8% above that of the lowest face that was tried, (110). In rev-vdW-DF2's tests of this slab with Cl, CO and an adatom, a finer k-mesh than the energies' moved an energy of adsorption by up to 0.03 eV (1.5%), a wider cell (where the site was the same) by 0.010 eV (0.6%), and more held layers by 0.06 eV (3.7%), where the percentages are of those energies' mean size.", "method": "Plane-wave PAW DFT in our DFT code. rev-vdW-DF2 made the structures and vibrations, from starts that learned potentials proposed, and r²SCAN+rVV10, optB88-vdW and RPBE are single points on those structures. optB88-vdW is close kin to rev-vdW-DF2, so their agreement shows little, and RPBE has no dispersion, so it binds large fragments too weakly. A star marks what is adsorbed. Each fragment is alone in its cell on a clean face, where a film that grows is crowded and rough. Energies are electronic, with no zero-point energy unless they say so. The slab is Mo108, with its lowest 54 atoms held, in a cell of 1.55 nm² by 27.5 Å, with a dipole correction. Its k-mesh is 2×2 shifted for structures and 2×2 shifted for energies, which are extrapolated from a Gaussian smearing of 0.2 eV. Each energy had a search for lower electronic states. rev-vdW-DF2's also tested for a magnet, and the other methods have spin only where it found one. Wavenumbers are with the slab held still, so by the reduced mass the stretch of a bond to one of its atoms is too low, by up to about half where that atom is much the lighter. Reactants and products are each at their lowest found, and apart, from runs that aren't among those timed here. Atoms count as bonded within 1.22 times the sum of their covalent radii plus 0.1 Å, and hollows of different stacking aren't told apart.", "search": "The learned potential PET-MAD began 18 scans and 40 guesses with the bonds half made, and refined the lowest, which it also tried at 24 other places. Another learned potential climbed from 32 copies of the lowest tops. DFT tried 4 of the lowest paths, and a lower one may exist. Moves between sites and conformers are taken to be faster than the step. One calculator jumped between all these structures, which is the likely cause of any warning on its trajectory's energy.", "known_errors": ["Against 15 barriers of small molecules on Ru, Rh, Ir and NiAl, derived from measurements (three are those of functionals that match molecular beams, one of them RPBE), the mean absolute error was 0.41 eV (46% of the mean size) in rev-vdW-DF2, 0.50 (55%) in r²SCAN+rVV10, 0.35 (39%) in optB88-vdW and 0.16 (18%) in RPBE. On average rev-vdW-DF2 put the 7 from the gas 0.56 eV (77%) too low, the 5 splittings on the surface 0.29 eV (31%) too low and the 3 recombinations 0.28 eV (22%) too high. In rev-vdW-DF2, 29 differences between them of over 0.2 eV (0.87 on average) were 58% off, and 86% had the right sign. So rev-vdW-DF2 missed our pass mark (0.2 eV and 25%, with differences under 50% off and 85% right in sign). RPBE met it. Trends between faces are barely tested. No measured case had a halogen, a precursor or a large ligand, or was on Mo or a silicide.", "A random 162 steps were searched again on PET-MAD alone, about three times as hard and from another seed. In rev-vdW-DF2 its top was over 0.1 eV lower (about 14% of a typical barrier) in 24, and that much higher in 11. Only 10 of the lower ones were converged saddles that lead to the products, and those were at most 0.5 eV lower.", "As a test of the program alone, VASP made r²SCAN+rVV10 single points on the same structures for 1099 steps of smaller fragments without spin. Its barriers differed from our DFT code's by a mean 0.004 eV (0.6% of their mean size), and by at most 0.03."], "outcome": "The top is a saddle that was converged on DFT's forces, with a negative curvature along its mode. DFT relaxations from its two sides gave the structures before and after it. Those could stop at 0.05 eV/Å, so either may be a shelf and no true minimum.", "top_above_the_reactants_eV": {"rev-vdW-DF2": 1.81, "r²SCAN+rVV10": 1.82, "optB88-vdW": 1.83, "RPBE": 1.71, "range": "0.12 eV, 7% of their mean size (0.02 eV without RPBE)"}, "reaction_energy_eV": {"rev-vdW-DF2": 0.99, "r²SCAN+rVV10": 0.87, "optB88-vdW": 1.07, "RPBE": 0.98, "range": "0.20 eV, 20% of their mean size (0.20 eV without RPBE)", "signs": "agree"}, "rates": {"about": "By transition-state theory, at kT/h over the highest in free energy of the top and the two sides, with no tunnelling, diffusion or count of equivalent paths. Where two fragments meet, a constant is per site, and is to be multiplied by both coverages. The adsorbate's atoms vibrate harmonically on a rigid slab, with imaginary modes and those under 50 cm⁻¹ raised to that, which understates the entropy of what is loosely bound.", "°C": [200, 300, 400], "forward": {"rev-vdW-DF2_zero_point_change_to_the_top_eV": -0.1, "rev-vdW-DF2_prefactor_over_the_top_at_300_°C_per_s": "5.5e+12", "log10_rate_constant_per_s": {"rev-vdW-DF2": [-5.5, -2.3, 0.0], "r²SCAN+rVV10": [-5.6, -2.4, -0.1], "optB88-vdW": [-5.7, -2.5, -0.2], "RPBE": [-4.5, -1.5, 0.7], "range": [1.2, 1.0, 0.9], "range_without_RPBE": [0.2, 0.2, 0.2]}}, "backward": {"rev-vdW-DF2_zero_point_change_to_the_top_eV": 0.0, "rev-vdW-DF2_prefactor_over_the_top_at_300_°C_per_s": "1.3e+12", "log10_rate_constant_per_s": {"rev-vdW-DF2": [3.5, 5.0, 6.0], "r²SCAN+rVV10": [2.0, 3.7, 4.9], "optB88-vdW": [4.1, 5.5, 6.4], "RPBE": [4.3, 5.6, 6.6], "range": [2.3, 1.9, 1.7], "range_without_RPBE": [2.1, 1.8, 1.5]}}}, "in_rev-vdW-DF2": {"apart": {"cyclo[C(CC)CCH(O)CHCHCH]*": "C to 4 Mo (×2); C to 1 Mo (×4); C to 2 Mo; O to 1 Mo", "O*": "O to 4 Mo", "cyclo[C(CC)CCH(O)CCHCH]*": "C to 4 Mo (×2); C to 1 Mo (×3); C to 3 Mo (×2); O to 2 Mo", "OH*": "O to 2 Mo"}, "along_the_path": {"before": {"eV_against_the_top_on_the_structures_mesh": -1.64, "parting_C8–H9_Å": 1.09, "forming_H9–O14_Å": 2.42, "bonded": "C to 4 Mo (×2); C to 1 Mo (×4); C to 2 Mo; O to 1 Mo; O to 2 Mo"}, "top": {"eV_against_the_top_on_the_structures_mesh": 0.0, "parting_C8–H9_Å": 1.83, "forming_H9–O14_Å": 1.04, "bonded": "C to 4 Mo (×2); C to 1 Mo (×4); C to 2 Mo; O to 1 Mo; O to 2 Mo"}, "after": {"eV_against_the_top_on_the_structures_mesh": -0.55, "parting_C8–H9_Å": 2.86, "forming_H9–O14_Å": 0.99, "bonded": "C to 4 Mo (×2); C to 1 Mo (×3); C to 2 Mo (×2); O to 1 Mo; O to 2 Mo"}}, "at_the_top": {"bonds_to_the_slab_Å": {"C1–Mo(s)": [2.08, 2.17, 2.19, 2.21], "C2–Mo(s)": [2.22, 2.48, 2.48, 2.59], "C3–Mo(s)": [2.17], "C4–Mo(s)": [2.22, 2.3], "O7–Mo(s)": [1.9], "C8–Mo(s)": [2.47], "C10–Mo(s)": [2.36], "C12–Mo(s)": [2.32], "O14–Mo(s)": [2.05, 2.12]}, "own_bonds_Å": {"C1–C2": 1.43, "C2–C3": 1.47, "C3–C4": 1.46, "C4–C5": 1.52, "C5–O7": 1.42, "C5–C8": 1.54, "C8–C10": 1.42, "C3–C12": 1.45, "C10–C12": 1.43}, "bader_charge_e": -3.65, "bader_charges_e": {"C1": -0.93, "C2": -0.48, "C3": -0.11, "C4": -0.47, "C5": 0.52, "O7": -1.05, "C8": -0.35, "C10": -0.13, "C12": -0.14, "O14": -1.15}, "work_function_eV": {"clean": 4.27, "with_it": 4.43}, "d_band_centre_of_the_bonded_atoms_when_clean_eV": -0.16, "largest_move_of_a_slab_atom_Å": 0.17, "wavenumbers_cm-1": "162i 148 161 209 234 278 294 321 342 394 437 448 471 484 508 522 537 590 625 666 771 784 835 852 883 925 962 994 1009 1034 1094 1152 1185 1232 1246 1275 1338 1364 2306 2865 3010 3078", "structure_Å": "C1 0.00 0.00 0.42; C2 0.72 1.16 0.86; C3 1.89 0.95 1.73; C4 2.74 -0.18 1.37; C5 3.99 -0.31 2.21; H6 3.80 -0.38 3.30; O7 4.76 -1.45 1.85; C8 4.70 1.02 1.88; H9 6.39 0.37 1.65; C10 3.95 2.15 2.28; H11 4.44 3.12 2.46; C12 2.52 2.12 2.31; H13 1.93 2.99 2.61; O14 7.34 0.15 1.27; Mo(s) 0.91 0.51 -1.53; Mo(s) -1.51 -0.88 -0.71; Mo(s) -1.27 1.75 0.08; Mo(s) 0.90 -1.95 0.08; Mo(s) 0.88 3.12 -0.65; Mo(s) 3.13 1.71 0.11; Mo(s) 3.15 -0.84 -0.71; Mo(s) 5.25 -2.12 0.15; Mo(s) 7.49 -0.80 -0.62; Mo(s) 7.55 1.79 0.07"}}, "notes": ["Whatever has over nine atoms other than H is in a wider cell than the rest. Each energy is taken against its own cell's clean slab."], "run_times": ["a search for a fragment's poses with the learned potential PET-MAD (121 atoms): 1,453 s on 16 vCPUs (Intel Xeon).", "a search for a step's saddles with the learned potential PET-MAD (122 atoms): 1,212 s on 16 vCPUs (AMD EPYC).", "rev-vdW-DF2 search for a saddle and its ends in our DFT code, with the learned potential PET-MAD choosing the steps, 2 runs (122 atoms): 1,084 to 3,859 s each on 16 vCPUs (AMD EPYC, Intel Xeon).", "rev-vdW-DF2 relaxation of a slab in our DFT code (108 atoms): 110 s on 16 vCPUs (AMD EPYC).", "rev-vdW-DF2 single point on a slab in our DFT code, with a search for lower electronic states, 3 runs (108 to 122 atoms): 54 to 1,002 s each on 16 vCPUs (AMD EPYC).", "r²SCAN+rVV10 single point on a slab in our DFT code, with a search for lower electronic states, 2 runs (108 to 122 atoms): 330 to 331 s each on 16 vCPUs (AMD EPYC, Intel Xeon).", "optB88-vdW single point on a slab in our DFT code, with a search for lower electronic states, 2 runs (108 to 122 atoms): 64 to 177 s each on 16 vCPUs (AMD EPYC, Intel Xeon).", "RPBE single point on a slab in our DFT code, with a search for lower electronic states, 2 runs (108 to 122 atoms): 70 to 118 s each on 16 vCPUs (AMD EPYC, Intel Xeon).", "searches for saddles and their ends with a learned potential, and not DFT (122 atoms): 37 s on one shared H100.", "rev-vdW-DF2 force constants of an adsorbate by finite differences in our DFT code, 3 runs (122 atoms): 1,019 to 1,938 s each on 16 vCPUs (AMD EPYC, Intel Xeon)."]}